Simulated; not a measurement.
{"property": "core-level binding energies and their shifts (XPS)", "surface": "bare Cu(110)", "species": "What this step leaves on the surface.", "step": "Dissociative adsorption, on bare Cu(110): MoO₂Cl₂ dissociates at its bond to Cl", "equation": "MoO₂Cl₂ → MoO₂Cl* + Cl*", "notation": "A star marks what is bound to the surface.", "molecules": ["MoO₂Cl₂, dichlorodioxomolybdenum"], "structure_from": "r²SCAN+rVV10 in our DFT code relaxed it, after a search with a learned potential. In that functional the step's energy is -3.12 eV, where a negative one is downhill. That doesn't show that the step occurs, and the product may have lower forms.", "series": ["Core levels after a step on several surfaces: MoO₂Cl₂ dissociates at its bond to Cl, changing the surface", "Core levels after a step on bare Cu(110): a precursor of Mo dissociates at its bond to Cl, changing the rest of the precursor"], "slab": "The slab was cut from the bulk crystal, with 6 atomic layers. The lowest 2 are held at the bulk's places. Here its cell has 72 Cu, Mo, 2 O and 2 Cl in all, on 1.08 nm², which makes 0.93 of the added species per nm².", "definition": "A binding energy is the energy that takes one electron out of that atom's core shell, with the other electrons relaxed and the nuclei held, as in the main line of an X-ray photoelectron spectrum (XPS). It counts from the Fermi level. For a shift from a gas, the clean face's work function is added. A shift is this line less the other, so that a positive one is a higher binding energy. Its initial-state part is the change in the depth of the shell's Kohn–Sham level without a hole, and its final-state part is the rest, which is negative where the hole is better screened. Satellites, multiplets and vibrations are left out.", "method": "Plane-wave PAW DFT in VASP 6.6.1, in r²SCAN, RPBE and PBEsol, all on that one structure, with a cutoff of 450 eV, real-space projectors, Gaussian smearing of 0.15 eV, a shifted 4×4 mesh, and the Coulomb kernel cut off across the vacuum. The PAW files are Cu, Mo_sv, O and Cl_GW. Each energy is the difference of two self-consistent total energies, with and without the hole (ΔSCF). The hole is spherical and has no spin, and the rest of the core is frozen. The runs are spin-polarised, with a free moment. The electron goes to the Fermi level. Our own classical correction, for a charge and its mirror image with the calculated dipole, takes out the repulsion of the hole's periodic images. Charges are Bader's, from critic2, and count the hole's own. They're only a rough guide to a shift, since a hole makes its atom's basin swell, and the border between two atoms of one element moves easily. So a species' gain of Bader electrons overstates what the hole draws from the slab, most of all where its atom is bonded to the surface. A bond here is a distance within about 0.4 Å of the sum of two covalent radii.", "scale": "The calculation gives only differences, so each functional is made to match one measured line of each element, which no shift depends on: Mo 3d5/2 at 227.9 eV from the Fermi level in molybdenum (as given by the X-Ray Data Booklet); Cl 2p3/2 at 207.39 eV in HCl gas (as given by Beach, 1985); O 1s at 539.9 eV in H2O gas (as given by Ozaki et al., 2016); Cu 2p3/2 at 932.7 eV from the Fermi level in copper (as given by the X-Ray Data Booklet).", "known_errors": "Our lab check was on faces of metals, clean and with atoms or small molecules. r²SCAN missed 19 measured shifts of the substrate's own top atoms by 0.07 eV on average, or 20% of their mean size (RPBE by 0.06 eV and PBEsol by 0.06 eV), and by 0.1 at most, and had the right sign in 15 of the 15 of 0.2 eV or more. It missed 34 binding energies by 0.20 eV on average, or 0.05% (RPBE by 0.26 eV and PBEsol by 0.27 eV), and by 0.7 at most. In a change of those from one species or surface to another it missed by 0.29 eV, or 23% of the changes' mean size. That met our own marks. It had no case like this one, with such a species on this sort of substrate, so these values' errors may be larger. A transition metal's own line in a compound is less sure: r²SCAN missed 6 measured shifts of Ti, Cr, Fe and Co between gases by 0.45 eV on average, or 18% (HSE06 by 0.30 eV). The scale of Mo is set in a metallic crystal, and carries over to other materials less well. On such scales r²SCAN's binding energies of gases were off from measurements by -0.1 to +0.1 eV for Sn, -1.2 to -0.3 eV for Ti, -1.1 to -0.3 eV for Cr, +0.3 to +0.4 eV for Fe and +0.2 to +0.9 eV for Co (at most 0.3%), and no other element was tested. A distance between such a line and another element's has that error too, and shifts between like compounds should be surer. On the molecules by which we chose the PAW files, r²SCAN's shifts differed on average from those of all-electron PySCF, whose whole core relaxes, by 0.17 eV for Mo (3%; 4 molecules; 0.04 eV in the final-state part alone), 0.09 eV for Cl (3%; 7 molecules; 0.03 eV in the final-state part alone), 0.03 eV for O (2%; 8 molecules; 0.05 eV in the final-state part alone) and 0.09 eV for Cu (16%; 3 molecules; 0.10 eV in the final-state part alone). In tests on Al, Cu or Ru, a line moved by 0.02 eV on average and 0.07 at most with the holes twice as far apart, at the same coverage (6 holes, in PBEsol); by 0.01 eV on average and 0.02 at most with a finer k-mesh (6 holes, in PBEsol); by 0.04 eV on average and 0.14 at most with a cutoff of 600 eV and exact projectors (6 holes, in r²SCAN). At the top of a tall species the holes' distance moved one by 0.11 eV. No thicker slab of a metal was tested. No shift of a surface species from a free molecule was checked against measurements, and such a one also has the error of the face's vacuum level. The lines are for this coverage, and include the field of the species in the other cells. In three PBEsol tests outside metals, a quarter of the coverage moved a line by 0.14 to 0.37 eV, or 14 to 27% of the species' change to the vacuum level. A line also depends on its structure: bonds 0.02 Å shorter moved one molecule's Hf 4f by 0.22 eV.", "doubts_on_the_structure": ["The single point of the lowest product has a force of 0.15 eV/Å, where the run that made its structure had 0.03. That run had no spin, and the single point has moments."], "substrate": {"about": "Its own lines are of a hole in a supercell of 64 atoms of the bulk crystal, at the slab's calculated lattice. The scales' crystals have lattices of their own, so even a pure metal's line can differ a little from the one that sets its scale.", "binding_energy_eV": {"Cu 2p3/2": {"r²SCAN": 932.8, "RPBE": 932.81, "PBEsol": 932.81}}, "clean_face's_work_function_eV": {"r²SCAN": 4.47, "RPBE": 4.26, "PBEsol": 4.56}, "work_function_with_the_species_in_r²SCAN_eV": 4.97}, "lines": [{"line": "Mo 3d5/2", "atom": "Mo1", "which_is": "Mo in ClMoO2, bonded to 2 O and Cl, and to 2 Cu of the surface", "atoms_like_it_with_itself": 1, "bond_lengths_ang": {"O": [1.74, 1.81], "Cl": [2.37], "surface Cu": [2.62, 2.64]}, "height_over_the_clean_face's_outermost_heavy_atom_ang": 1.5, "binding_energy_eV": {"r²SCAN": 229.03, "RPBE": 228.93, "PBEsol": 228.93}, "shifts": [{"from": "free MoO2Cl2's Mo bonded to 2 O and 2 Cl", "eV": {"r²SCAN": -6.11, "RPBE": -5.96, "PBEsol": -5.65}, "initial-state_part_in_r²SCAN_eV": -2.12, "final-state_part_in_r²SCAN_eV": -3.99}], "in_r²SCAN": {"bader_charge_without_and_with_the_hole_e": [1.68, 1.28], "species'_gain_of_bader_electrons_with_the_hole": 1.16, "correction_for_the_hole's_images_already_included_eV": 0.0}}, {"line": "Cl 2p3/2", "atom": "Cl2", "which_is": "Cl, bonded to 2 Cu of the surface", "atoms_like_it_with_itself": 1, "bond_lengths_ang": {"surface Cu": [2.24, 2.24]}, "height_over_the_clean_face's_outermost_heavy_atom_ang": 1.9, "binding_energy_eV": {"r²SCAN": 198.05, "RPBE": 198.12, "PBEsol": 198.12}, "shifts": [{"from": "free MoO2Cl2's Cl bonded to Mo", "eV": {"r²SCAN": -4.02, "RPBE": -4.04, "PBEsol": -3.89}, "initial-state_part_in_r²SCAN_eV": -1.45, "final-state_part_in_r²SCAN_eV": -2.57}], "in_r²SCAN": {"bader_charge_without_and_with_the_hole_e": [-0.55, 0.0], "species'_gain_of_bader_electrons_with_the_hole": 0.54, "correction_for_the_hole's_images_already_included_eV": -0.02}}, {"line": "O 1s", "atom": "O3", "which_is": "O in ClMoO2, bonded to Mo, and to 2 Cu of the surface", "atoms_like_it_with_itself": 1, "bond_lengths_ang": {"Mo": [1.81], "surface Cu": [2.02, 2.05]}, "height_over_the_clean_face's_outermost_heavy_atom_ang": 1.6, "binding_energy_eV": {"r²SCAN": 530.27, "RPBE": 530.33, "PBEsol": 530.52}, "shifts": [{"from": "free MoO2Cl2's O bonded to Mo", "eV": {"r²SCAN": -3.65, "RPBE": -3.66, "PBEsol": -3.39}, "initial-state_part_in_r²SCAN_eV": -0.68, "final-state_part_in_r²SCAN_eV": -2.97}], "in_r²SCAN": {"bader_charge_without_and_with_the_hole_e": [-1.0, -0.71], "species'_gain_of_bader_electrons_with_the_hole": 0.83, "correction_for_the_hole's_images_already_included_eV": 0.0}}, {"line": "Cl 2p3/2", "atom": "Cl4", "which_is": "Cl in ClMoO2, bonded to Mo, and to Cu of the surface", "atoms_like_it_with_itself": 1, "bond_lengths_ang": {"Mo": [2.37], "surface Cu": [2.36]}, "height_over_the_clean_face's_outermost_heavy_atom_ang": 2.2, "binding_energy_eV": {"r²SCAN": 198.95, "RPBE": 199.01, "PBEsol": 199.03}, "shifts": [{"from": "free MoO2Cl2's Cl bonded to Mo", "eV": {"r²SCAN": -3.12, "RPBE": -3.16, "PBEsol": -2.98}, "initial-state_part_in_r²SCAN_eV": -0.36, "final-state_part_in_r²SCAN_eV": -2.76}], "in_r²SCAN": {"bader_charge_without_and_with_the_hole_e": [-0.54, -0.02], "species'_gain_of_bader_electrons_with_the_hole": 0.69, "correction_for_the_hole's_images_already_included_eV": -0.01}}, {"line": "O 1s", "atom": "O5", "which_is": "O in ClMoO2, bonded to Mo, and to Cu of the surface", "atoms_like_it_with_itself": 1, "bond_lengths_ang": {"Mo": [1.74], "surface Cu": [2.02]}, "height_over_the_clean_face's_outermost_heavy_atom_ang": 1.9, "binding_energy_eV": {"r²SCAN": 530.21, "RPBE": 530.25, "PBEsol": 530.42}, "shifts": [{"from": "free MoO2Cl2's O bonded to Mo", "eV": {"r²SCAN": -3.71, "RPBE": -3.73, "PBEsol": -3.49}, "initial-state_part_in_r²SCAN_eV": -0.72, "final-state_part_in_r²SCAN_eV": -2.99}], "in_r²SCAN": {"bader_charge_without_and_with_the_hole_e": [-0.9, -0.65], "species'_gain_of_bader_electrons_with_the_hole": 0.86, "correction_for_the_hole's_images_already_included_eV": 0.0}}, {"line": "Cu 2p3/2", "atom": "Cu6", "which_is": "surface Cu bonded to 7 Cu, and to Cl and Mo of the species", "atoms_like_it_with_itself": 1, "bond_lengths_ang": {"Cu": "2.43 to 2.66", "species Cl": [2.36], "species Mo": [2.62]}, "height_over_the_clean_face's_outermost_heavy_atom_ang": 0.0, "binding_energy_eV": {"r²SCAN": 932.74, "RPBE": 932.74, "PBEsol": 932.75}, "shifts": [{"from": "the substrate's own line", "eV": {"r²SCAN": -0.06, "RPBE": -0.07, "PBEsol": -0.06}, "initial-state_part_in_r²SCAN_eV": -0.09, "final-state_part_in_r²SCAN_eV": 0.03}], "in_r²SCAN": {"bader_charge_without_and_with_the_hole_e": [0.09, 0.57], "correction_for_the_hole's_images_already_included_eV": 0.0}}, {"line": "Cu 2p3/2", "atom": "Cu7", "which_is": "surface Cu bonded to 11 Cu, and to Mo of the species", "atoms_like_it_with_itself": 1, "bond_lengths_ang": {"Cu": "2.49 to 2.60", "species Mo": [2.64]}, "height_over_the_clean_face's_outermost_heavy_atom_ang": -1.1, "binding_energy_eV": {"r²SCAN": 932.75, "RPBE": 932.76, "PBEsol": 932.77}, "shifts": [{"from": "the substrate's own line", "eV": {"r²SCAN": -0.05, "RPBE": -0.05, "PBEsol": -0.04}, "initial-state_part_in_r²SCAN_eV": 0.04, "final-state_part_in_r²SCAN_eV": -0.09}], "in_r²SCAN": {"bader_charge_without_and_with_the_hole_e": [-0.03, 0.5], "correction_for_the_hole's_images_already_included_eV": 0.0}}, {"line": "Cu 2p3/2", "atom": "Cu8", "which_is": "surface Cu bonded to 7 Cu, and to Cl of the species", "atoms_like_it_with_itself": 2, "bond_lengths_ang": {"Cu": "2.48 to 2.57", "species Cl": [2.24]}, "height_over_the_clean_face's_outermost_heavy_atom_ang": 0.1, "binding_energy_eV": {"r²SCAN": 932.4, "RPBE": 932.41, "PBEsol": 932.41}, "shifts": [{"from": "the substrate's own line", "eV": {"r²SCAN": -0.4, "RPBE": -0.4, "PBEsol": -0.4}, "initial-state_part_in_r²SCAN_eV": -0.56, "final-state_part_in_r²SCAN_eV": 0.16}], "in_r²SCAN": {"bader_charge_without_and_with_the_hole_e": [0.21, 0.69], "correction_for_the_hole's_images_already_included_eV": 0.0}}, {"line": "Cu 2p3/2", "atom": "Cu9", "which_is": "surface Cu bonded to 7 Cu, and to O of the species", "atoms_like_it_with_itself": 3, "bond_lengths_ang": {"Cu": "2.43 to 2.60", "species O": [2.02]}, "height_over_the_clean_face's_outermost_heavy_atom_ang": 0.0, "binding_energy_eV": {"r²SCAN": 932.49, "RPBE": 932.5, "PBEsol": 932.5}, "shifts": [{"from": "the substrate's own line", "eV": {"r²SCAN": -0.31, "RPBE": -0.31, "PBEsol": -0.31}, "initial-state_part_in_r²SCAN_eV": -0.43, "final-state_part_in_r²SCAN_eV": 0.12}], "in_r²SCAN": {"bader_charge_without_and_with_the_hole_e": [0.19, 0.66], "range_of_the_like_atoms'_initial-state_shifts_from_this_one_eV": [-0.03, 0.16], "correction_for_the_hole's_images_already_included_eV": 0.0}}], "agreement_of_the_functionals": {"shifts_whose_sign_they_agree_on": 7, "shifts_whose_sign_they_disagree_on": 0, "other_shifts_within_0.1_eV_of_zero_in_one_or_more": 2, "their_mean_span": "0.15 eV, or 6% of the shifts' mean size"}, "clean_face's_top_atoms'_binding_energies_in_r²SCAN_eV": ["Cu bonded to 7 Cu, 0.0 Å deep: 932.38", "Cu bonded to 11 Cu, 1.1 Å deep: 932.71", "Cu bonded to 12 Cu, 2.5 Å deep: 932.77"], "structure": {"about": "In Å, with z along the outward normal. The atoms with lines are numbered, and the rest of the species and the slab's nearest atoms follow.", "cell_ang": [[10.07, 0.0, 0.0], [0.0, 10.681, 0.0], [0.0, 0.0, 19.0]], "atoms": ["Mo1 0.00 0.00 0.00", "Cl2 -2.48 5.14 0.36", "O3 -0.04 -1.81 0.09", "Cl4 -1.95 1.16 0.66", "O5 1.40 0.94 0.41", "Cu6 -1.30 1.66 -1.56", "Cu7 0.02 -0.15 -2.64", "Cu8 -3.78 5.15 -1.46", "Cu9 -1.27 -2.10 -1.49", "Cu 1.36 1.67 -1.47", "Cu 1.27 -2.04 -1.47", "Cu -1.21 5.13 -1.48", "Cu -2.51 3.38 -2.76", "Cu -2.50 -3.77 -2.74", "Cu -1.24 1.59 -3.99", "Cu 0.03 3.37 -2.72", "Cu -3.77 1.59 -1.54", "Cu -1.22 -1.98 -3.96", "Cu -5.00 3.38 -2.70", "Cu -5.02 6.90 -2.71", "Cu 0.03 -3.80 -2.74", "Cu -6.28 5.15 -1.56", "Cu 2.53 -0.21 -2.67", "Cu -2.49 -0.24 -2.69", "Cu -3.77 -2.01 -1.57", "Cu -3.76 5.15 -3.98", "Cu 1.29 1.59 -3.97", "Cu 0.02 -0.20 -5.21", "Cu 1.27 -1.97 -3.96", "Cu -6.23 1.60 -1.56", "Cu -3.74 1.57 -3.97", "Cu -3.76 -1.98 -4.00", "Cu -6.27 5.15 -4.01"]}, "run_times": ["the ground state of a slab in VASP, in PBEsol and then RPBE and then r²SCAN (77 atoms): 4,705 s on 16 vCPUs (AMD EPYC).", "a core hole of a slab in VASP, in PBEsol and then RPBE and then r²SCAN, 9 runs (77 atoms): 4,134 to 6,987 s each on 16 vCPUs (AMD EPYC, Intel Xeon)."]}